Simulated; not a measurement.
{"formula": "Sc2HfS5", "space_group": "Cmcm", "property": "spin–orbit splittings at the band edges", "method": {"name": "r²SCAN with spin–orbit coupling", "program": "dft", "known_error": "In our tests on 11 semiconductors with no atom heavier than tellurium, r²SCAN's split-off energies were typically 5% under the measured ones (in Carrier and Wei, arXiv:cond-mat/0403409), while its gaps are usually too narrow, and its spin splittings have had only one test against measurement (Sakano et al., arXiv:1205.3005)."}, "notes": ["The bands, and so the gap, were made self-consistent with spin–orbit coupling, with no atom moved.", "The crystal has an inversion, which with time reversal keeps every level twofold, so no band's spins are split.", "Coordinates of k are in the reciprocal axes of the conventional cell.", "The remaining notes are on the crystal's structure and ground state.", "The gap in r²SCAN is typically 20 to 30% too narrow, by our tests."], "structure": {"cell": {"a": 5.012, "b": 12.272, "c": 12.311}, "sites": [["Sc", "8f", 0, 0.1458, 0.0545], ["Hf", "4c", 0, 0.7997, 0.25], ["S", "4c", 0, 0.2482, 0.25], ["S", "8f", 0, 0.0474, 0.6216], ["S", "8f", 0, 0.3186, 0.5742]], "relaxed_in": "r²SCAN", "starting_structure": "a calculated one from the Alexandria database"}, "values": {"r²SCAN_gap_without_the_coupling_eV": 1.76, "r²SCAN_gap_with_the_coupling_eV": 1.74, "valence_top_at": "Γ", "conduction_bottom_at": "near k = (0.14, 1, 0)", "valence_spin_splitting_meV": 0, "valence_spin_splitting_coefficient_α_eV_Å": 0, "conduction_spin_splitting_meV": 0, "conduction_spin_splitting_coefficient_α_eV_Å": 0}, "ground_state": {"method": "r²SCAN", "program": "dft", "energy_above_hull_meV_per_atom": 76, "magnetic_order": "none"}, "notes_on_the_results": {"notes": ["Without the coupling, neither edge is a threefold level that lies clear of the other bands, so no split-off energy is given."]}, "run_times": {"this_property": ["r²SCAN+SOC single point with band energies (16 atoms, 24 k-points, with a search for the band edges over many further k-points): 24 s on 16 vCPUs (AMD EPYC)."]}}